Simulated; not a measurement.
{"formula": "LuRhIn", "space_group": "Pnma", "property": "electric field gradients and quadrupole couplings", "method": {"name": "r²SCAN", "program": "dft", "known_error": "In our tests on 74 crystals, 83 quadrupole couplings of various elements lay typically 10% from the measured ones, and within 25% four times in five, though small ones can be far off."}, "notes": ["The gradients are for atoms at rest. Vzz is the tensor's principal value of largest size. A coupling is the size of eQVzz/h, for the isotope's tabulated quadrupole moment Q (Stone, IAEA, INDC(NDS)-0833, 2021).", "Spin–orbit coupling is left out, which can move the gradients at and beside Lu and In. In our tests it moved some heavy elements' by next to nothing, and Bi's in Bi₂Se₃ by over half."], "caution": "Some of these results are doubtful; see the notes after them.", "values": {"sites": {"Lu": {"Vzz_1e21_V_per_m2": 8.54, "asymmetry": 0.02, "isotope": "175Lu", "quadrupole_coupling_size_MHz": 721, "highest_NQR_line_MHz": 154}, "Rh": {"Vzz_1e21_V_per_m2": 8.22, "asymmetry": 0.64}, "In": {"Vzz_1e21_V_per_m2": -10.4, "asymmetry": 0.36, "Vzz_axis": "at 28° to its shortest bond (to Rh)", "isotope": "115In", "quadrupole_coupling_size_MHz": 195, "highest_NQR_line_MHz": 32.1}}}, "structure": {"cell": {"a": 6.869, "b": 4.21, "c": 8.409}, "sites": [["Lu", "4c", 0.0372, 0.25, 0.1748], ["Rh", "4c", 0.2438, 0.25, 0.87], ["In", "4c", 0.1428, 0.25, 0.5599]], "relaxed_in": "r²SCAN", "starting_structure": "a measured one from the Crystallography Open Database"}, "ground_state": {"method": "r²SCAN", "program": "dft", "energy_above_hull_meV_per_atom": 7, "magnetic_order": "none"}, "notes_on_the_results": {"notes": ["By Löwdin's projections, In's p orbital along the axis of Vzz holds 0.86 electrons, and the two across it 0.72 each on average. These counts move charge from anions to cations, so they compare only between sites with like neighbours, and to about 0.03 electron. In our tests an imbalance of under 0.2 electron followed the gradient poorly.", "At Lu and Rh, a coarser mesh of k-points may change the gradient by up to a quarter, or by 0.04 × 10²¹ V/m² where it is small."]}, "run_times": {"this_property": ["r²SCAN single point with electric field gradients (12 atoms, 770 k-points): 28 s on 16 vCPUs (AMD EPYC).", "r²SCAN single point with electric field gradients (12 atoms, 360 k-points): 50 s on 4 vCPUs (AMD EPYC).", "r²SCAN single point (12 atoms, 360 k-points): 71 s on 4 vCPUs (AMD EPYC).", "Together these used 16 vCPU-minutes."]}}